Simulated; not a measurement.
{"series": "Oxygen vacancies in amorphous In–Ga–Zn oxides in which Zn is 1/4 of the cations", "what_changes": "how much of the rest is Ga, in place of In, and the rate of cooling where the members' names differ in it", "about": "These values are gathered from the members' own records, and the series may have further members that aren't given here. A pair of members is compared in the methods that have both. The methods disagree on it if two put it in opposite orders, each by more than any stated margin, and it's otherwise too close to tell if one is within that margin. Signs are counted likewise. A percentage is null where the mean size is within the margin. Agreement between methods doesn't show that they're right.", "quantities": [{"quantity": "the share of sites that aren't at charge +2 with the Fermi level at the conduction edge, before any hop, in %", "methods_and_checks": ["Plane-wave PAW DFT, in periodic amorphous cells of about 72 metal atoms that a learned potential quenched and r²SCAN relaxed. r²SCAN found the structures, and the hybrids are single points there. DD-PBE0 has 1/ε∞ of exact exchange, and HISS is a double range-separated hybrid. \"HSE06, relaxed\" is no single point, but has each structure converged again in HSE06. At each charge DFT relaxed starting structures about the site, and for a full shell that stayed there a learned potential proposed more. The lowest form at the site was taken, which needn't be the lowest in the cell. Where hops were searched, it then settled, step by step, into any lower minimum that it reaches with its electrons kept, either over less than 0.2 eV or, if that minimum is no hop away, by a way no higher than its lowest hop. Values are for the settled form unless they say otherwise. A vacancy lies at that O site of the perfect film which is left over when all O are matched to those by the least movement, so it can move while trapped electrons stay on some of the same metals. An ionised one often settles at another site, and its main level then includes that move. Annealing, which wasn't done, would let an ionised one find lower sites and the glass close up further about it, and so raise its levels. A formation energy has the Fermi level at the conduction edge, counts O from ½O₂ and H from ½H₂ at rest, and has Kumagai and Oba's correction for a charge's images. A level (q/q′) is the Fermi level at which those charges tie. Levels are counted from the same method's conduction edge in the perfect cell, with its atoms at rest, so a negative one is in the gap and a positive one in the band. A site that traps nothing in r²SCAN counts as a donor in the hybrids too, in which no search was made. From each method's conduction edge, 29 levels lay on average 0.57 eV higher in r²SCAN than in the RPA with G₀W₀'s edge, and 0.40 higher in HSE06 (19 and 14% of G₀W₀'s gap). DD-PBE0's and HISS's differed from the RPA's by 2 and 5% of it (root mean squares), though their gaps are 17% wider. In a larger sample r²SCAN's offset from the RPA was about 60% greater in Ga₂O₃ than in In-rich films, and HSE06's 35% (from seven and eight levels), so both probably understate a fall in levels with Ga. Shallow forms may ionise in a larger cell, and are commonest in films with little Ga. We found no measured thermodynamic level or formation energy of this defect in an amorphous film, so those and their trends with composition are unchecked. In crystalline ZnO, each method makes the vacancy deep, with no stable +1 charge, as is observed. Its filled level's depth there was 32% (1.0 eV) less than its absorption peak's energy in HSE06, which misses our bar of 0.8 eV, and 9 to 11% less in DD-PBE0 and HISS. With no bar set, 53 neutral vacancies' filled levels in amorphous InGaZnO₄ were compared with the mean optical depths of states in two sorts of transistor, which were put down to vacancies only by comparison with DFT. On average HSE06's were 17 and 31% too shallow, DD-PBE0's 36 and 13% too deep, and HISS's within 15%. HSE06's gap of amorphous InGaZnO₄ is 21% under measured ones, and DD-PBE0's and HISS's are 8 to 9% over."], "members": [{"member": "In:Ga:Zn = 2:1:1, cooled at 10 K/ps", "note": "Of 32 sites.", "r²SCAN": 6.0, "HSE06": 19.0, "DD-PBE0": 53.0, "HISS": 50.0}, {"member": "In:Ga:Zn = 1:2:1, cooled at 10 K/ps", "note": "Of 32 sites.", "r²SCAN": 41.0, "HSE06": 56.0, "DD-PBE0": 91.0, "HISS": 84.0}], "agreement": {"margin": 12.0, "all methods": {"on_each_member's_sign": {"agree": 1, "disagree": 0, "too_close_to_tell": 1}, "on_each_pair's_order": {"agree": 1, "disagree": 0}}, "HSE06 against r²SCAN": {"on_each_member's_sign": {"agree": 1, "disagree": 0, "too_close_to_tell": 1}, "on_each_pair's_order": {"agree": 1, "disagree": 0}, "mean_difference": 14.0, "mean_absolute_difference_as_percent_of_the_mean_size": 59.6, "mean_absolute_difference_in_changes_between_members_as_percent_of_their_mean_size": 5.7}, "DD-PBE0 against r²SCAN": {"on_each_member's_sign": {"agree": 1, "disagree": 0, "too_close_to_tell": 1}, "on_each_pair's_order": {"agree": 1, "disagree": 0}, "mean_difference": 48.5, "mean_absolute_difference_as_percent_of_the_mean_size": 206.4, "mean_absolute_difference_in_changes_between_members_as_percent_of_their_mean_size": 8.6}, "HISS against r²SCAN": {"on_each_member's_sign": {"agree": 1, "disagree": 0, "too_close_to_tell": 1}, "on_each_pair's_order": {"agree": 1, "disagree": 0}, "mean_difference": 43.5, "mean_absolute_difference_as_percent_of_the_mean_size": 185.1, "mean_absolute_difference_in_changes_between_members_as_percent_of_their_mean_size": 2.9}}}, {"quantity": "the mean over sites of the level (+2/0) from the conduction edge, in eV", "methods_and_checks": ["Plane-wave PAW DFT, in periodic amorphous cells of about 72 metal atoms that a learned potential quenched and r²SCAN relaxed. r²SCAN found the structures, and the hybrids are single points there. DD-PBE0 has 1/ε∞ of exact exchange, and HISS is a double range-separated hybrid. \"HSE06, relaxed\" is no single point, but has each structure converged again in HSE06. At each charge DFT relaxed starting structures about the site, and for a full shell that stayed there a learned potential proposed more. The lowest form at the site was taken, which needn't be the lowest in the cell. Where hops were searched, it then settled, step by step, into any lower minimum that it reaches with its electrons kept, either over less than 0.2 eV or, if that minimum is no hop away, by a way no higher than its lowest hop. Values are for the settled form unless they say otherwise. A vacancy lies at that O site of the perfect film which is left over when all O are matched to those by the least movement, so it can move while trapped electrons stay on some of the same metals. An ionised one often settles at another site, and its main level then includes that move. Annealing, which wasn't done, would let an ionised one find lower sites and the glass close up further about it, and so raise its levels. A formation energy has the Fermi level at the conduction edge, counts O from ½O₂ and H from ½H₂ at rest, and has Kumagai and Oba's correction for a charge's images. A level (q/q′) is the Fermi level at which those charges tie. Levels are counted from the same method's conduction edge in the perfect cell, with its atoms at rest, so a negative one is in the gap and a positive one in the band. A site that has no such form, as one that traps nothing, has no value. Two sites of a cell that give the same values, as where they lead to one form, count once. The methods share their sites, so they can agree on a difference that is only the sites' scatter, and the margin is only about one standard error of a difference. From each method's conduction edge, 29 levels lay on average 0.57 eV higher in r²SCAN than in the RPA with G₀W₀'s edge, and 0.40 higher in HSE06 (19 and 14% of G₀W₀'s gap). DD-PBE0's and HISS's differed from the RPA's by 2 and 5% of it (root mean squares), though their gaps are 17% wider. In a larger sample r²SCAN's offset from the RPA was about 60% greater in Ga₂O₃ than in In-rich films, and HSE06's 35% (from seven and eight levels), so both probably understate a fall in levels with Ga. Shallow forms may ionise in a larger cell, and are commonest in films with little Ga. We found no measured thermodynamic level or formation energy of this defect in an amorphous film, so those and their trends with composition are unchecked. In crystalline ZnO, each method makes the vacancy deep, with no stable +1 charge, as is observed. Its filled level's depth there was 32% (1.0 eV) less than its absorption peak's energy in HSE06, which misses our bar of 0.8 eV, and 9 to 11% less in DD-PBE0 and HISS. With no bar set, 53 neutral vacancies' filled levels in amorphous InGaZnO₄ were compared with the mean optical depths of states in two sorts of transistor, which were put down to vacancies only by comparison with DFT. On average HSE06's were 17 and 31% too shallow, DD-PBE0's 36 and 13% too deep, and HISS's within 15%. HSE06's gap of amorphous InGaZnO₄ is 21% under measured ones, and DD-PBE0's and HISS's are 8 to 9% over."], "members": [{"member": "In:Ga:Zn = 2:1:1, cooled at 10 K/ps", "note": "Over 32 of 32 sites, with a standard error of about 0.06. At 2 of those 32 sites it rests on a form that is shallow in r²SCAN, with a filled level over the conduction edge or within 0.3 eV of it, and half or more of such forms ionised in a larger cell.", "r²SCAN": 0.47, "HSE06": 0.29, "DD-PBE0": -0.06, "HISS": 0.0, "HSE06, relaxed": 0.26}, {"member": "In:Ga:Zn = 1:2:1, cooled at 10 K/ps", "note": "Over 31 of 32 sites, with a standard error of about 0.08.", "r²SCAN": 0.09, "HSE06": -0.12, "DD-PBE0": -0.56, "HISS": -0.43, "HSE06, relaxed": -0.16}], "agreement": {"margin": 0.11, "all methods": {"on_each_member's_sign": {"agree": 0, "disagree": 0, "too_close_to_tell": 2}, "on_each_pair's_order": {"agree": 1, "disagree": 0}}, "HSE06 against r²SCAN": {"on_each_member's_sign": {"agree": 1, "disagree": 0, "too_close_to_tell": 1}, "on_each_pair's_order": {"agree": 1, "disagree": 0}, "mean_difference": -0.195, "mean_absolute_difference_as_percent_of_the_mean_size": 69.6, "mean_absolute_difference_in_changes_between_members_as_percent_of_their_mean_size": 7.9}, "DD-PBE0 against r²SCAN": {"on_each_member's_sign": {"agree": 0, "disagree": 0, "too_close_to_tell": 2}, "on_each_pair's_order": {"agree": 1, "disagree": 0}, "mean_difference": -0.59, "mean_absolute_difference_as_percent_of_the_mean_size": 210.7, "mean_absolute_difference_in_changes_between_members_as_percent_of_their_mean_size": 31.6}, "HISS against r²SCAN": {"on_each_member's_sign": {"agree": 0, "disagree": 0, "too_close_to_tell": 2}, "on_each_pair's_order": {"agree": 1, "disagree": 0}, "mean_difference": -0.495, "mean_absolute_difference_as_percent_of_the_mean_size": 176.8, "mean_absolute_difference_in_changes_between_members_as_percent_of_their_mean_size": 13.2}, "HSE06, relaxed against r²SCAN": {"on_each_member's_sign": {"agree": 1, "disagree": 0, "too_close_to_tell": 1}, "on_each_pair's_order": {"agree": 1, "disagree": 0}, "mean_difference": -0.23, "mean_absolute_difference_as_percent_of_the_mean_size": 82.1, "mean_absolute_difference_in_changes_between_members_as_percent_of_their_mean_size": 10.5}}}, {"quantity": "the mean over sites of the level (+2/0) from the conduction edge once each charge has made the most downhill of its lowest few hops, if any, in eV", "methods_and_checks": ["Plane-wave PAW DFT, in periodic amorphous cells of about 72 metal atoms that a learned potential quenched and r²SCAN relaxed. r²SCAN found the structures, and the hybrids are single points there. DD-PBE0 has 1/ε∞ of exact exchange, and HISS is a double range-separated hybrid. \"HSE06, relaxed\" is no single point, but has each structure converged again in HSE06. At each charge DFT relaxed starting structures about the site, and for a full shell that stayed there a learned potential proposed more. The lowest form at the site was taken, which needn't be the lowest in the cell. Where hops were searched, it then settled, step by step, into any lower minimum that it reaches with its electrons kept, either over less than 0.2 eV or, if that minimum is no hop away, by a way no higher than its lowest hop. Values are for the settled form unless they say otherwise. A vacancy lies at that O site of the perfect film which is left over when all O are matched to those by the least movement, so it can move while trapped electrons stay on some of the same metals. An ionised one often settles at another site, and its main level then includes that move. Annealing, which wasn't done, would let an ionised one find lower sites and the glass close up further about it, and so raise its levels. A formation energy has the Fermi level at the conduction edge, counts O from ½O₂ and H from ½H₂ at rest, and has Kumagai and Oba's correction for a charge's images. A level (q/q′) is the Fermi level at which those charges tie. Levels are counted from the same method's conduction edge in the perfect cell, with its atoms at rest, so a negative one is in the gap and a positive one in the band. A site that has no such form, as one that traps nothing, has no value. Two sites of a cell that give the same values, as where they lead to one form, count once. The methods share their sites, so they can agree on a difference that is only the sites' scatter, and the margin is only about one standard error of a difference. From each method's conduction edge, 29 levels lay on average 0.57 eV higher in r²SCAN than in the RPA with G₀W₀'s edge, and 0.40 higher in HSE06 (19 and 14% of G₀W₀'s gap). DD-PBE0's and HISS's differed from the RPA's by 2 and 5% of it (root mean squares), though their gaps are 17% wider. In a larger sample r²SCAN's offset from the RPA was about 60% greater in Ga₂O₃ than in In-rich films, and HSE06's 35% (from seven and eight levels), so both probably understate a fall in levels with Ga. Shallow forms may ionise in a larger cell, and are commonest in films with little Ga. We found no measured thermodynamic level or formation energy of this defect in an amorphous film, so those and their trends with composition are unchecked. In crystalline ZnO, each method makes the vacancy deep, with no stable +1 charge, as is observed. Its filled level's depth there was 32% (1.0 eV) less than its absorption peak's energy in HSE06, which misses our bar of 0.8 eV, and 9 to 11% less in DD-PBE0 and HISS. With no bar set, 53 neutral vacancies' filled levels in amorphous InGaZnO₄ were compared with the mean optical depths of states in two sorts of transistor, which were put down to vacancies only by comparison with DFT. On average HSE06's were 17 and 31% too shallow, DD-PBE0's 36 and 13% too deep, and HISS's within 15%. HSE06's gap of amorphous InGaZnO₄ is 21% under measured ones, and DD-PBE0's and HISS's are 8 to 9% over."], "members": [{"member": "In:Ga:Zn = 2:1:1, cooled at 10 K/ps", "note": "Over 30 of 32 sites, with a standard error of about 0.05. At 2 of those 30 sites it rests on a form that is shallow in r²SCAN, with a filled level over the conduction edge or within 0.3 eV of it, and half or more of such forms ionised in a larger cell.", "r²SCAN": 0.6, "HSE06": 0.42, "DD-PBE0": 0.07, "HISS": 0.14, "HSE06, relaxed": 0.38}, {"member": "In:Ga:Zn = 1:2:1, cooled at 10 K/ps", "note": "Over 31 of 32 sites, with a standard error of about 0.06.", "r²SCAN": 0.39, "HSE06": 0.18, "DD-PBE0": -0.25, "HISS": -0.11, "HSE06, relaxed": 0.15}], "agreement": {"margin": 0.08, "all methods": {"on_each_member's_sign": {"agree": 0, "disagree": 1, "too_close_to_tell": 1}, "on_each_pair's_order": {"agree": 1, "disagree": 0}}, "HSE06 against r²SCAN": {"on_each_member's_sign": {"agree": 2, "disagree": 0}, "on_each_pair's_order": {"agree": 1, "disagree": 0}, "mean_difference": -0.195, "mean_absolute_difference_as_percent_of_the_mean_size": 39.4, "mean_absolute_difference_in_changes_between_members_as_percent_of_their_mean_size": 14.3}, "DD-PBE0 against r²SCAN": {"on_each_member's_sign": {"agree": 0, "disagree": 1, "too_close_to_tell": 1}, "on_each_pair's_order": {"agree": 1, "disagree": 0}, "mean_difference": -0.585, "mean_absolute_difference_as_percent_of_the_mean_size": 118.2, "mean_absolute_difference_in_changes_between_members_as_percent_of_their_mean_size": 52.4}, "HISS against r²SCAN": {"on_each_member's_sign": {"agree": 1, "disagree": 1}, "on_each_pair's_order": {"agree": 1, "disagree": 0}, "mean_difference": -0.48, "mean_absolute_difference_as_percent_of_the_mean_size": 97.0, "mean_absolute_difference_in_changes_between_members_as_percent_of_their_mean_size": 19.0}, "HSE06, relaxed against r²SCAN": {"on_each_member's_sign": {"agree": 2, "disagree": 0}, "on_each_pair's_order": {"agree": 1, "disagree": 0}, "mean_difference": -0.23, "mean_absolute_difference_as_percent_of_the_mean_size": 46.5, "mean_absolute_difference_in_changes_between_members_as_percent_of_their_mean_size": 9.5}}}, {"quantity": "the mean over sites of the level (+2/0) from the conduction edge with both charges at the chosen site, before any settling elsewhere, in eV", "methods_and_checks": ["Plane-wave PAW DFT, in periodic amorphous cells of about 72 metal atoms that a learned potential quenched and r²SCAN relaxed. r²SCAN found the structures, and the hybrids are single points there. DD-PBE0 has 1/ε∞ of exact exchange, and HISS is a double range-separated hybrid. \"HSE06, relaxed\" is no single point, but has each structure converged again in HSE06. At each charge DFT relaxed starting structures about the site, and for a full shell that stayed there a learned potential proposed more. The lowest form at the site was taken, which needn't be the lowest in the cell. Where hops were searched, it then settled, step by step, into any lower minimum that it reaches with its electrons kept, either over less than 0.2 eV or, if that minimum is no hop away, by a way no higher than its lowest hop. Values are for the settled form unless they say otherwise. A vacancy lies at that O site of the perfect film which is left over when all O are matched to those by the least movement, so it can move while trapped electrons stay on some of the same metals. An ionised one often settles at another site, and its main level then includes that move. Annealing, which wasn't done, would let an ionised one find lower sites and the glass close up further about it, and so raise its levels. A formation energy has the Fermi level at the conduction edge, counts O from ½O₂ and H from ½H₂ at rest, and has Kumagai and Oba's correction for a charge's images. A level (q/q′) is the Fermi level at which those charges tie. Levels are counted from the same method's conduction edge in the perfect cell, with its atoms at rest, so a negative one is in the gap and a positive one in the band. A site that has no such form, as one that traps nothing, has no value. Two sites of a cell that give the same values, as where they lead to one form, count once. The methods share their sites, so they can agree on a difference that is only the sites' scatter, and the margin is only about one standard error of a difference. From each method's conduction edge, 29 levels lay on average 0.57 eV higher in r²SCAN than in the RPA with G₀W₀'s edge, and 0.40 higher in HSE06 (19 and 14% of G₀W₀'s gap). DD-PBE0's and HISS's differed from the RPA's by 2 and 5% of it (root mean squares), though their gaps are 17% wider. In a larger sample r²SCAN's offset from the RPA was about 60% greater in Ga₂O₃ than in In-rich films, and HSE06's 35% (from seven and eight levels), so both probably understate a fall in levels with Ga. Shallow forms may ionise in a larger cell, and are commonest in films with little Ga. We found no measured thermodynamic level or formation energy of this defect in an amorphous film, so those and their trends with composition are unchecked. In crystalline ZnO, each method makes the vacancy deep, with no stable +1 charge, as is observed. Its filled level's depth there was 32% (1.0 eV) less than its absorption peak's energy in HSE06, which misses our bar of 0.8 eV, and 9 to 11% less in DD-PBE0 and HISS. With no bar set, 53 neutral vacancies' filled levels in amorphous InGaZnO₄ were compared with the mean optical depths of states in two sorts of transistor, which were put down to vacancies only by comparison with DFT. On average HSE06's were 17 and 31% too shallow, DD-PBE0's 36 and 13% too deep, and HISS's within 15%. HSE06's gap of amorphous InGaZnO₄ is 21% under measured ones, and DD-PBE0's and HISS's are 8 to 9% over."], "members": [{"member": "In:Ga:Zn = 2:1:1, cooled at 10 K/ps", "note": "Over 30 of 32 sites, with a standard error of about 0.06. At 2 of those 30 sites it rests on a form that is shallow in r²SCAN, with a filled level over the conduction edge or within 0.3 eV of it, and half or more of such forms ionised in a larger cell.", "r²SCAN": 0.2, "HSE06": 0.01, "DD-PBE0": -0.35, "HISS": -0.32, "HSE06, relaxed": -0.03}, {"member": "In:Ga:Zn = 1:2:1, cooled at 10 K/ps", "note": "Over 31 of 32 sites, with a standard error of about 0.06.", "r²SCAN": -0.07, "HSE06": -0.29, "DD-PBE0": -0.72, "HISS": -0.61, "HSE06, relaxed": -0.32}], "agreement": {"margin": 0.08, "all methods": {"on_each_member's_sign": {"agree": 0, "disagree": 1, "too_close_to_tell": 1}, "on_each_pair's_order": {"agree": 1, "disagree": 0}}, "HSE06 against r²SCAN": {"on_each_member's_sign": {"agree": 0, "disagree": 0, "too_close_to_tell": 2}, "on_each_pair's_order": {"agree": 1, "disagree": 0}, "mean_difference": -0.205, "mean_absolute_difference_as_percent_of_the_mean_size": 151.9, "mean_absolute_difference_in_changes_between_members_as_percent_of_their_mean_size": 11.1}, "DD-PBE0 against r²SCAN": {"on_each_member's_sign": {"agree": 0, "disagree": 1, "too_close_to_tell": 1}, "on_each_pair's_order": {"agree": 1, "disagree": 0}, "mean_difference": -0.6, "mean_absolute_difference_as_percent_of_the_mean_size": 444.4, "mean_absolute_difference_in_changes_between_members_as_percent_of_their_mean_size": 37.0}, "HISS against r²SCAN": {"on_each_member's_sign": {"agree": 0, "disagree": 1, "too_close_to_tell": 1}, "on_each_pair's_order": {"agree": 1, "disagree": 0}, "mean_difference": -0.53, "mean_absolute_difference_as_percent_of_the_mean_size": 392.6, "mean_absolute_difference_in_changes_between_members_as_percent_of_their_mean_size": 7.4}, "HSE06, relaxed against r²SCAN": {"on_each_member's_sign": {"agree": 0, "disagree": 0, "too_close_to_tell": 2}, "on_each_pair's_order": {"agree": 1, "disagree": 0}, "mean_difference": -0.24, "mean_absolute_difference_as_percent_of_the_mean_size": 177.8, "mean_absolute_difference_in_changes_between_members_as_percent_of_their_mean_size": 7.4}}}, {"quantity": "the mean over sites of the formation energy at charge +2, in eV", "methods_and_checks": ["Plane-wave PAW DFT, in periodic amorphous cells of about 72 metal atoms that a learned potential quenched and r²SCAN relaxed. r²SCAN found the structures, and the hybrids are single points there. DD-PBE0 has 1/ε∞ of exact exchange, and HISS is a double range-separated hybrid. \"HSE06, relaxed\" is no single point, but has each structure converged again in HSE06. At each charge DFT relaxed starting structures about the site, and for a full shell that stayed there a learned potential proposed more. The lowest form at the site was taken, which needn't be the lowest in the cell. Where hops were searched, it then settled, step by step, into any lower minimum that it reaches with its electrons kept, either over less than 0.2 eV or, if that minimum is no hop away, by a way no higher than its lowest hop. Values are for the settled form unless they say otherwise. A vacancy lies at that O site of the perfect film which is left over when all O are matched to those by the least movement, so it can move while trapped electrons stay on some of the same metals. An ionised one often settles at another site, and its main level then includes that move. Annealing, which wasn't done, would let an ionised one find lower sites and the glass close up further about it, and so raise its levels. A formation energy has the Fermi level at the conduction edge, counts O from ½O₂ and H from ½H₂ at rest, and has Kumagai and Oba's correction for a charge's images. A level (q/q′) is the Fermi level at which those charges tie. Levels are counted from the same method's conduction edge in the perfect cell, with its atoms at rest, so a negative one is in the gap and a positive one in the band. A site that has no such form, as one that traps nothing, has no value. Two sites of a cell that give the same values, as where they lead to one form, count once. The methods share their sites, so they can agree on a difference that is only the sites' scatter, and the margin is only about one standard error of a difference. From each method's conduction edge, 29 levels lay on average 0.57 eV higher in r²SCAN than in the RPA with G₀W₀'s edge, and 0.40 higher in HSE06 (19 and 14% of G₀W₀'s gap). DD-PBE0's and HISS's differed from the RPA's by 2 and 5% of it (root mean squares), though their gaps are 17% wider. In a larger sample r²SCAN's offset from the RPA was about 60% greater in Ga₂O₃ than in In-rich films, and HSE06's 35% (from seven and eight levels), so both probably understate a fall in levels with Ga. Shallow forms may ionise in a larger cell, and are commonest in films with little Ga. We found no measured thermodynamic level or formation energy of this defect in an amorphous film, so those and their trends with composition are unchecked. In crystalline ZnO, each method makes the vacancy deep, with no stable +1 charge, as is observed. Its filled level's depth there was 32% (1.0 eV) less than its absorption peak's energy in HSE06, which misses our bar of 0.8 eV, and 9 to 11% less in DD-PBE0 and HISS. With no bar set, 53 neutral vacancies' filled levels in amorphous InGaZnO₄ were compared with the mean optical depths of states in two sorts of transistor, which were put down to vacancies only by comparison with DFT. On average HSE06's were 17 and 31% too shallow, DD-PBE0's 36 and 13% too deep, and HISS's within 15%. HSE06's gap of amorphous InGaZnO₄ is 21% under measured ones, and DD-PBE0's and HISS's are 8 to 9% over."], "members": [{"member": "In:Ga:Zn = 2:1:1, cooled at 10 K/ps", "note": "Over 31 of 32 sites, with a standard error of about 0.13.", "r²SCAN": 2.69, "HSE06": 2.86, "DD-PBE0": 3.63, "HISS": 3.92, "HSE06, relaxed": 2.94}, {"member": "In:Ga:Zn = 1:2:1, cooled at 10 K/ps", "note": "Over 31 of 32 sites, with a standard error of about 0.15.", "r²SCAN": 3.61, "HSE06": 3.84, "DD-PBE0": 4.78, "HISS": 4.87, "HSE06, relaxed": 3.9}], "agreement": {"margin": 0.21, "all methods": {"on_each_member's_sign": {"agree": 2, "disagree": 0}, "on_each_pair's_order": {"agree": 1, "disagree": 0}}, "HSE06 against r²SCAN": {"on_each_member's_sign": {"agree": 2, "disagree": 0}, "on_each_pair's_order": {"agree": 1, "disagree": 0}, "mean_difference": 0.2, "mean_absolute_difference_as_percent_of_the_mean_size": 6.3, "mean_absolute_difference_in_changes_between_members_as_percent_of_their_mean_size": 6.5}, "DD-PBE0 against r²SCAN": {"on_each_member's_sign": {"agree": 2, "disagree": 0}, "on_each_pair's_order": {"agree": 1, "disagree": 0}, "mean_difference": 1.06, "mean_absolute_difference_as_percent_of_the_mean_size": 33.5, "mean_absolute_difference_in_changes_between_members_as_percent_of_their_mean_size": 25.0}, "HISS against r²SCAN": {"on_each_member's_sign": {"agree": 2, "disagree": 0}, "on_each_pair's_order": {"agree": 1, "disagree": 0}, "mean_difference": 1.25, "mean_absolute_difference_as_percent_of_the_mean_size": 39.5, "mean_absolute_difference_in_changes_between_members_as_percent_of_their_mean_size": 3.3}, "HSE06, relaxed against r²SCAN": {"on_each_member's_sign": {"agree": 2, "disagree": 0}, "on_each_pair's_order": {"agree": 1, "disagree": 0}, "mean_difference": 0.27, "mean_absolute_difference_as_percent_of_the_mean_size": 8.6, "mean_absolute_difference_in_changes_between_members_as_percent_of_their_mean_size": 4.3}}}, {"quantity": "the mean over sites of the formation energy at charge 0, in eV", "methods_and_checks": ["Plane-wave PAW DFT, in periodic amorphous cells of about 72 metal atoms that a learned potential quenched and r²SCAN relaxed. r²SCAN found the structures, and the hybrids are single points there. DD-PBE0 has 1/ε∞ of exact exchange, and HISS is a double range-separated hybrid. \"HSE06, relaxed\" is no single point, but has each structure converged again in HSE06. At each charge DFT relaxed starting structures about the site, and for a full shell that stayed there a learned potential proposed more. The lowest form at the site was taken, which needn't be the lowest in the cell. Where hops were searched, it then settled, step by step, into any lower minimum that it reaches with its electrons kept, either over less than 0.2 eV or, if that minimum is no hop away, by a way no higher than its lowest hop. Values are for the settled form unless they say otherwise. A vacancy lies at that O site of the perfect film which is left over when all O are matched to those by the least movement, so it can move while trapped electrons stay on some of the same metals. An ionised one often settles at another site, and its main level then includes that move. Annealing, which wasn't done, would let an ionised one find lower sites and the glass close up further about it, and so raise its levels. A formation energy has the Fermi level at the conduction edge, counts O from ½O₂ and H from ½H₂ at rest, and has Kumagai and Oba's correction for a charge's images. A level (q/q′) is the Fermi level at which those charges tie. Levels are counted from the same method's conduction edge in the perfect cell, with its atoms at rest, so a negative one is in the gap and a positive one in the band. A site that has no such form, as one that traps nothing, has no value. Two sites of a cell that give the same values, as where they lead to one form, count once. The methods share their sites, so they can agree on a difference that is only the sites' scatter, and the margin is only about one standard error of a difference. From each method's conduction edge, 29 levels lay on average 0.57 eV higher in r²SCAN than in the RPA with G₀W₀'s edge, and 0.40 higher in HSE06 (19 and 14% of G₀W₀'s gap). DD-PBE0's and HISS's differed from the RPA's by 2 and 5% of it (root mean squares), though their gaps are 17% wider. In a larger sample r²SCAN's offset from the RPA was about 60% greater in Ga₂O₃ than in In-rich films, and HSE06's 35% (from seven and eight levels), so both probably understate a fall in levels with Ga. Shallow forms may ionise in a larger cell, and are commonest in films with little Ga. We found no measured thermodynamic level or formation energy of this defect in an amorphous film, so those and their trends with composition are unchecked. In crystalline ZnO, each method makes the vacancy deep, with no stable +1 charge, as is observed. Its filled level's depth there was 32% (1.0 eV) less than its absorption peak's energy in HSE06, which misses our bar of 0.8 eV, and 9 to 11% less in DD-PBE0 and HISS. With no bar set, 53 neutral vacancies' filled levels in amorphous InGaZnO₄ were compared with the mean optical depths of states in two sorts of transistor, which were put down to vacancies only by comparison with DFT. On average HSE06's were 17 and 31% too shallow, DD-PBE0's 36 and 13% too deep, and HISS's within 15%. HSE06's gap of amorphous InGaZnO₄ is 21% under measured ones, and DD-PBE0's and HISS's are 8 to 9% over."], "members": [{"member": "In:Ga:Zn = 2:1:1, cooled at 10 K/ps", "note": "Over 32 of 32 sites, with a standard error of about 0.07. At 2 of those 32 sites it rests on a form that is shallow in r²SCAN, with a filled level over the conduction edge or within 0.3 eV of it, and half or more of such forms ionised in a larger cell.", "r²SCAN": 3.62, "HSE06": 3.44, "DD-PBE0": 3.49, "HISS": 3.9, "HSE06, relaxed": 3.44}, {"member": "In:Ga:Zn = 1:2:1, cooled at 10 K/ps", "note": "Over 32 of 32 sites, with a standard error of about 0.05.", "r²SCAN": 3.79, "HSE06": 3.6, "DD-PBE0": 3.67, "HISS": 4.01, "HSE06, relaxed": 3.59}], "agreement": {"margin": 0.1, "all methods": {"on_each_member's_sign": {"agree": 2, "disagree": 0}, "on_each_pair's_order": {"agree": 1, "disagree": 0}}, "HSE06 against r²SCAN": {"on_each_member's_sign": {"agree": 2, "disagree": 0}, "on_each_pair's_order": {"agree": 1, "disagree": 0}, "mean_difference": -0.185, "mean_absolute_difference_as_percent_of_the_mean_size": 5.0, "mean_absolute_difference_in_changes_between_members_as_percent_of_their_mean_size": 5.9}, "DD-PBE0 against r²SCAN": {"on_each_member's_sign": {"agree": 2, "disagree": 0}, "on_each_pair's_order": {"agree": 1, "disagree": 0}, "mean_difference": -0.125, "mean_absolute_difference_as_percent_of_the_mean_size": 3.4, "mean_absolute_difference_in_changes_between_members_as_percent_of_their_mean_size": 5.9}, "HISS against r²SCAN": {"on_each_member's_sign": {"agree": 2, "disagree": 0}, "on_each_pair's_order": {"agree": 1, "disagree": 0}, "mean_difference": 0.25, "mean_absolute_difference_as_percent_of_the_mean_size": 6.7, "mean_absolute_difference_in_changes_between_members_as_percent_of_their_mean_size": 35.3}, "HSE06, relaxed against r²SCAN": {"on_each_member's_sign": {"agree": 2, "disagree": 0}, "on_each_pair's_order": {"agree": 1, "disagree": 0}, "mean_difference": -0.19, "mean_absolute_difference_as_percent_of_the_mean_size": 5.1, "mean_absolute_difference_in_changes_between_members_as_percent_of_their_mean_size": 11.8}}}, {"quantity": "the mean over sites of the trapped electrons' Kohn–Sham level, where it's the highest filled one, at charge 0, from the conduction edge, in eV", "methods_and_checks": ["Plane-wave PAW DFT, in periodic amorphous cells of about 72 metal atoms that a learned potential quenched and r²SCAN relaxed. r²SCAN found the structures, and the hybrids are single points there. DD-PBE0 has 1/ε∞ of exact exchange, and HISS is a double range-separated hybrid. \"HSE06, relaxed\" is no single point, but has each structure converged again in HSE06. At each charge DFT relaxed starting structures about the site, and for a full shell that stayed there a learned potential proposed more. The lowest form at the site was taken, which needn't be the lowest in the cell. Where hops were searched, it then settled, step by step, into any lower minimum that it reaches with its electrons kept, either over less than 0.2 eV or, if that minimum is no hop away, by a way no higher than its lowest hop. Values are for the settled form unless they say otherwise. A vacancy lies at that O site of the perfect film which is left over when all O are matched to those by the least movement, so it can move while trapped electrons stay on some of the same metals. An ionised one often settles at another site, and its main level then includes that move. Annealing, which wasn't done, would let an ionised one find lower sites and the glass close up further about it, and so raise its levels. A formation energy has the Fermi level at the conduction edge, counts O from ½O₂ and H from ½H₂ at rest, and has Kumagai and Oba's correction for a charge's images. A level (q/q′) is the Fermi level at which those charges tie. Levels are counted from the same method's conduction edge in the perfect cell, with its atoms at rest, so a negative one is in the gap and a positive one in the band. A site that has no such form, as one that traps nothing, has no value. Two sites of a cell that give the same values, as where they lead to one form, count once. The methods share their sites, so they can agree on a difference that is only the sites' scatter, and the margin is only about one standard error of a difference. From each method's conduction edge, 29 levels lay on average 0.57 eV higher in r²SCAN than in the RPA with G₀W₀'s edge, and 0.40 higher in HSE06 (19 and 14% of G₀W₀'s gap). DD-PBE0's and HISS's differed from the RPA's by 2 and 5% of it (root mean squares), though their gaps are 17% wider. In a larger sample r²SCAN's offset from the RPA was about 60% greater in Ga₂O₃ than in In-rich films, and HSE06's 35% (from seven and eight levels), so both probably understate a fall in levels with Ga. Shallow forms may ionise in a larger cell, and are commonest in films with little Ga. We found no measured thermodynamic level or formation energy of this defect in an amorphous film, so those and their trends with composition are unchecked. In crystalline ZnO, each method makes the vacancy deep, with no stable +1 charge, as is observed. Its filled level's depth there was 32% (1.0 eV) less than its absorption peak's energy in HSE06, which misses our bar of 0.8 eV, and 9 to 11% less in DD-PBE0 and HISS. With no bar set, 53 neutral vacancies' filled levels in amorphous InGaZnO₄ were compared with the mean optical depths of states in two sorts of transistor, which were put down to vacancies only by comparison with DFT. On average HSE06's were 17 and 31% too shallow, DD-PBE0's 36 and 13% too deep, and HISS's within 15%. HSE06's gap of amorphous InGaZnO₄ is 21% under measured ones, and DD-PBE0's and HISS's are 8 to 9% over."], "members": [{"member": "In:Ga:Zn = 2:1:1, cooled at 10 K/ps", "note": "Over 31 of 32 sites, with a standard error of about 0.06. It leaves out any site whose level is buried in the valence band in one of these methods, and so may be too shallow. At 2 of those 31 sites it rests on a form that is shallow in r²SCAN, with a filled level over the conduction edge or within 0.3 eV of it, and half or more of such forms ionised in a larger cell.", "r²SCAN": -0.69, "HSE06": -1.27, "DD-PBE0": -2.05, "HISS": -1.8, "HSE06, relaxed": -1.35}, {"member": "In:Ga:Zn = 1:2:1, cooled at 10 K/ps", "note": "Over 27 of 32 sites, with a standard error of about 0.06. It leaves out any site whose level is buried in the valence band in one of these methods, and so may be too shallow.", "r²SCAN": -1.08, "HSE06": -1.76, "DD-PBE0": -2.71, "HISS": -2.35, "HSE06, relaxed": -1.8}], "agreement": {"margin": 0.09, "all methods": {"on_each_member's_sign": {"agree": 2, "disagree": 0}, "on_each_pair's_order": {"agree": 1, "disagree": 0}}, "HSE06 against r²SCAN": {"on_each_member's_sign": {"agree": 2, "disagree": 0}, "on_each_pair's_order": {"agree": 1, "disagree": 0}, "mean_difference": -0.63, "mean_absolute_difference_as_percent_of_the_mean_size": 71.2, "mean_absolute_difference_in_changes_between_members_as_percent_of_their_mean_size": 25.6}, "DD-PBE0 against r²SCAN": {"on_each_member's_sign": {"agree": 2, "disagree": 0}, "on_each_pair's_order": {"agree": 1, "disagree": 0}, "mean_difference": -1.49, "mean_absolute_difference_as_percent_of_the_mean_size": 168.9, "mean_absolute_difference_in_changes_between_members_as_percent_of_their_mean_size": 69.2}, "HISS against r²SCAN": {"on_each_member's_sign": {"agree": 2, "disagree": 0}, "on_each_pair's_order": {"agree": 1, "disagree": 0}, "mean_difference": -1.19, "mean_absolute_difference_as_percent_of_the_mean_size": 134.5, "mean_absolute_difference_in_changes_between_members_as_percent_of_their_mean_size": 41.0}, "HSE06, relaxed against r²SCAN": {"on_each_member's_sign": {"agree": 2, "disagree": 0}, "on_each_pair's_order": {"agree": 1, "disagree": 0}, "mean_difference": -0.69, "mean_absolute_difference_as_percent_of_the_mean_size": 78.0, "mean_absolute_difference_in_changes_between_members_as_percent_of_their_mean_size": 15.4}}}, {"quantity": "the mean over sites of the barrier of the lowest hop found at charge +2 (the vacancy moves), in eV", "methods_and_checks": ["Plane-wave PAW DFT, in periodic amorphous cells of about 72 metal atoms that a learned potential quenched and r²SCAN relaxed. r²SCAN found the structures, and the hybrids are single points there. DD-PBE0 has 1/ε∞ of exact exchange, and HISS is a double range-separated hybrid. \"HSE06, relaxed\" is no single point, but has each structure converged again in HSE06. At each charge DFT relaxed starting structures about the site, and for a full shell that stayed there a learned potential proposed more. The lowest form at the site was taken, which needn't be the lowest in the cell. Where hops were searched, it then settled, step by step, into any lower minimum that it reaches with its electrons kept, either over less than 0.2 eV or, if that minimum is no hop away, by a way no higher than its lowest hop. Values are for the settled form unless they say otherwise. A vacancy lies at that O site of the perfect film which is left over when all O are matched to those by the least movement, so it can move while trapped electrons stay on some of the same metals. An ionised one often settles at another site, and its main level then includes that move. Annealing, which wasn't done, would let an ionised one find lower sites and the glass close up further about it, and so raise its levels. A hop moves an O or H by over 1.5 Å to another site, or changes what an H is bonded to. It keeps any trapped electrons at every minimum and saddle on its way, and in r²SCAN has a barrier back of at least 0.15 eV. Its barrier is r²SCAN's highest saddle over the start, with no zero-point energy or correction for images. Where it has several, those within 0.1 eV of that one were tested too, and some lower ones, as where its prefactor is large. Its rate adds the waiting time over any of them that lengthens the wait by a quarter or more in some method. An untested one may still be the slowest. A rate is along that one way, and counts no time in any minimum but the start. A hop's end may fall further. A single hop may be undone, so these aren't the activation energies of diffusion. A hop is a site's lowest of its sort in r²SCAN, even where the defect would sooner ionise. A site has no value where none of that sort was converged, and may have none where its search suggests a lower one, so those that have one needn't be typical. Nor has it one in a method in which the hop is shallow, with a filled level at its start or a counted saddle over the conduction edge or within 0.3 eV of it. Two sites of a cell that give the same values, as where they lead to one form, count once. The methods share their sites, so they can agree on a difference that is only the sites' scatter, and the margin is only about one standard error of a difference. Against the RPA at the same structures, 36 barriers of defects with H were on average 12% lower in r²SCAN, and 7 to 8% in HSE06 and DD-PBE0, while HISS's scattered by 12%. For 24 of bare vacancies, the root mean square difference was 5% in HSE06 and DD-PBE0, 10% in r²SCAN and 14% in HISS. Converged again in cells eight times as large, in r²SCAN at the lower cutoff, 61 barriers moved by 0.10 eV (root mean square; 12% of their mean), and most where the defect rearranges the film widely. Nine more had saddles whose filled level lay over r²SCAN's conduction edge or within 0.3 eV of it, and at least four of those ionised. Even with their electrons kept at the defect, the nine fell by 25% on average (17% in HSE06 at those structures), and two by over 75%. We found no measured barrier or rate that is known to be this defect's, so these values are unchecked. Models of films' anneals and transistors' drift that were built on like calculations have missed their tests against measurements."], "members": [{"member": "In:Ga:Zn = 2:1:1, cooled at 10 K/ps", "note": "Over 28 of 32 sites, with a standard error of about 0.05.", "r²SCAN": 0.57, "HSE06": 0.58, "DD-PBE0": 0.59, "HISS": 0.63, "HSE06, relaxed": 0.58}, {"member": "In:Ga:Zn = 1:2:1, cooled at 10 K/ps", "note": "Over 27 of 32 sites, with a standard error of about 0.06.", "r²SCAN": 0.53, "HSE06": 0.56, "DD-PBE0": 0.57, "HISS": 0.61, "HSE06, relaxed": 0.56}], "agreement": {"margin": 0.09, "all methods": {"on_each_member's_sign": {"agree": 2, "disagree": 0}, "on_each_pair's_order": {"agree": 0, "disagree": 0, "too_close_to_tell": 1}}, "HSE06 against r²SCAN": {"on_each_member's_sign": {"agree": 2, "disagree": 0}, "on_each_pair's_order": {"agree": 0, "disagree": 0, "too_close_to_tell": 1}, "mean_difference": 0.02, "mean_absolute_difference_as_percent_of_the_mean_size": 3.6, "mean_absolute_difference_in_changes_between_members_as_percent_of_their_mean_size": null}, "DD-PBE0 against r²SCAN": {"on_each_member's_sign": {"agree": 2, "disagree": 0}, "on_each_pair's_order": {"agree": 0, "disagree": 0, "too_close_to_tell": 1}, "mean_difference": 0.03, "mean_absolute_difference_as_percent_of_the_mean_size": 5.5, "mean_absolute_difference_in_changes_between_members_as_percent_of_their_mean_size": null}, "HISS against r²SCAN": {"on_each_member's_sign": {"agree": 2, "disagree": 0}, "on_each_pair's_order": {"agree": 0, "disagree": 0, "too_close_to_tell": 1}, "mean_difference": 0.07, "mean_absolute_difference_as_percent_of_the_mean_size": 12.7, "mean_absolute_difference_in_changes_between_members_as_percent_of_their_mean_size": null}, "HSE06, relaxed against r²SCAN": {"on_each_member's_sign": {"agree": 2, "disagree": 0}, "on_each_pair's_order": {"agree": 0, "disagree": 0, "too_close_to_tell": 1}, "mean_difference": 0.02, "mean_absolute_difference_as_percent_of_the_mean_size": 3.6, "mean_absolute_difference_in_changes_between_members_as_percent_of_their_mean_size": null}}}, {"quantity": "the mean over sites of log10 of the rate per second of the lowest hop found at charge +2 (the vacancy moves), at 400 °C", "methods_and_checks": ["Plane-wave PAW DFT, in periodic amorphous cells of about 72 metal atoms that a learned potential quenched and r²SCAN relaxed. r²SCAN found the structures, and the hybrids are single points there. DD-PBE0 has 1/ε∞ of exact exchange, and HISS is a double range-separated hybrid. \"HSE06, relaxed\" is no single point, but has each structure converged again in HSE06. At each charge DFT relaxed starting structures about the site, and for a full shell that stayed there a learned potential proposed more. The lowest form at the site was taken, which needn't be the lowest in the cell. Where hops were searched, it then settled, step by step, into any lower minimum that it reaches with its electrons kept, either over less than 0.2 eV or, if that minimum is no hop away, by a way no higher than its lowest hop. Values are for the settled form unless they say otherwise. A vacancy lies at that O site of the perfect film which is left over when all O are matched to those by the least movement, so it can move while trapped electrons stay on some of the same metals. An ionised one often settles at another site, and its main level then includes that move. Annealing, which wasn't done, would let an ionised one find lower sites and the glass close up further about it, and so raise its levels. A hop moves an O or H by over 1.5 Å to another site, or changes what an H is bonded to. It keeps any trapped electrons at every minimum and saddle on its way, and in r²SCAN has a barrier back of at least 0.15 eV. Its barrier is r²SCAN's highest saddle over the start, with no zero-point energy or correction for images. Where it has several, those within 0.1 eV of that one were tested too, and some lower ones, as where its prefactor is large. Its rate adds the waiting time over any of them that lengthens the wait by a quarter or more in some method. An untested one may still be the slowest. A rate is along that one way, and counts no time in any minimum but the start. A hop's end may fall further. A single hop may be undone, so these aren't the activation energies of diffusion. A hop is a site's lowest of its sort in r²SCAN, even where the defect would sooner ionise. A site has no value where none of that sort was converged, and may have none where its search suggests a lower one, so those that have one needn't be typical. Nor has it one in a method in which the hop is shallow, with a filled level at its start or a counted saddle over the conduction edge or within 0.3 eV of it. Rates are from harmonic transition-state theory with quantum modes and no thermal expansion, times Skodje and Truhlar's tunnelling factor for a parabolic barrier. A prefactor is one saddle's rate divided by exp(−barrier/kT), so it includes the zero-point energy, which the barrier leaves out. Every method's rate has r²SCAN's prefactor, in which any other mode within 15 cm⁻¹ of zero counts as 15. Two sites of a cell that give the same values, as where they lead to one form, count once. The methods share their sites, so they can agree on a difference that is only the sites' scatter, and the margin is only about one standard error of a difference. Against the RPA at the same structures, 36 barriers of defects with H were on average 12% lower in r²SCAN, and 7 to 8% in HSE06 and DD-PBE0, while HISS's scattered by 12%. For 24 of bare vacancies, the root mean square difference was 5% in HSE06 and DD-PBE0, 10% in r²SCAN and 14% in HISS. Converged again in cells eight times as large, in r²SCAN at the lower cutoff, 61 barriers moved by 0.10 eV (root mean square; 12% of their mean), and most where the defect rearranges the film widely. Nine more had saddles whose filled level lay over r²SCAN's conduction edge or within 0.3 eV of it, and at least four of those ionised. Even with their electrons kept at the defect, the nine fell by 25% on average (17% in HSE06 at those structures), and two by over 75%. We found no measured barrier or rate that is known to be this defect's, so these values are unchecked. Models of films' anneals and transistors' drift that were built on like calculations have missed their tests against measurements."], "members": [{"member": "In:Ga:Zn = 2:1:1, cooled at 10 K/ps", "note": "Over 28 of 32 sites, with a standard error of about 0.39. At 1 of the 32 sites the hop is too fast for the theory in some method, and the mean takes its formula's rate all the same, up to kT/h.", "r²SCAN": 8.7, "HSE06": 8.6, "DD-PBE0": 8.5, "HISS": 8.2, "HSE06, relaxed": 8.6}, {"member": "In:Ga:Zn = 1:2:1, cooled at 10 K/ps", "note": "Over 27 of 32 sites, with a standard error of about 0.47. At 1 of the 32 sites the hop is too fast for the theory in some method, and the mean takes its formula's rate all the same, up to kT/h.", "r²SCAN": 8.9, "HSE06": 8.8, "DD-PBE0": 8.7, "HISS": 8.3, "HSE06, relaxed": 8.8}], "agreement": {"margin": 0.66, "all methods": {"on_each_member's_sign": {"agree": 2, "disagree": 0}, "on_each_pair's_order": {"agree": 0, "disagree": 0, "too_close_to_tell": 1}}, "HSE06 against r²SCAN": {"on_each_member's_sign": {"agree": 2, "disagree": 0}, "on_each_pair's_order": {"agree": 0, "disagree": 0, "too_close_to_tell": 1}, "mean_difference": -0.1, "mean_absolute_difference_as_percent_of_the_mean_size": 1.1, "mean_absolute_difference_in_changes_between_members_as_percent_of_their_mean_size": null}, "DD-PBE0 against r²SCAN": {"on_each_member's_sign": {"agree": 2, "disagree": 0}, "on_each_pair's_order": {"agree": 0, "disagree": 0, "too_close_to_tell": 1}, "mean_difference": -0.2, "mean_absolute_difference_as_percent_of_the_mean_size": 2.3, "mean_absolute_difference_in_changes_between_members_as_percent_of_their_mean_size": null}, "HISS against r²SCAN": {"on_each_member's_sign": {"agree": 2, "disagree": 0}, "on_each_pair's_order": {"agree": 0, "disagree": 0, "too_close_to_tell": 1}, "mean_difference": -0.55, "mean_absolute_difference_as_percent_of_the_mean_size": 6.2, "mean_absolute_difference_in_changes_between_members_as_percent_of_their_mean_size": null}, "HSE06, relaxed against r²SCAN": {"on_each_member's_sign": {"agree": 2, "disagree": 0}, "on_each_pair's_order": {"agree": 0, "disagree": 0, "too_close_to_tell": 1}, "mean_difference": -0.1, "mean_absolute_difference_as_percent_of_the_mean_size": 1.1, "mean_absolute_difference_in_changes_between_members_as_percent_of_their_mean_size": null}}}, {"quantity": "the mean over sites of the barrier of the lowest hop found at charge 0 (the vacancy moves), in eV", "methods_and_checks": ["Plane-wave PAW DFT, in periodic amorphous cells of about 72 metal atoms that a learned potential quenched and r²SCAN relaxed. r²SCAN found the structures, and the hybrids are single points there. DD-PBE0 has 1/ε∞ of exact exchange, and HISS is a double range-separated hybrid. \"HSE06, relaxed\" is no single point, but has each structure converged again in HSE06. At each charge DFT relaxed starting structures about the site, and for a full shell that stayed there a learned potential proposed more. The lowest form at the site was taken, which needn't be the lowest in the cell. Where hops were searched, it then settled, step by step, into any lower minimum that it reaches with its electrons kept, either over less than 0.2 eV or, if that minimum is no hop away, by a way no higher than its lowest hop. Values are for the settled form unless they say otherwise. A vacancy lies at that O site of the perfect film which is left over when all O are matched to those by the least movement, so it can move while trapped electrons stay on some of the same metals. An ionised one often settles at another site, and its main level then includes that move. Annealing, which wasn't done, would let an ionised one find lower sites and the glass close up further about it, and so raise its levels. A hop moves an O or H by over 1.5 Å to another site, or changes what an H is bonded to. It keeps any trapped electrons at every minimum and saddle on its way, and in r²SCAN has a barrier back of at least 0.15 eV. Its barrier is r²SCAN's highest saddle over the start, with no zero-point energy or correction for images. Where it has several, those within 0.1 eV of that one were tested too, and some lower ones, as where its prefactor is large. Its rate adds the waiting time over any of them that lengthens the wait by a quarter or more in some method. An untested one may still be the slowest. A rate is along that one way, and counts no time in any minimum but the start. A hop's end may fall further. A single hop may be undone, so these aren't the activation energies of diffusion. A hop is a site's lowest of its sort in r²SCAN, even where the defect would sooner ionise. A site has no value where none of that sort was converged, and may have none where its search suggests a lower one, so those that have one needn't be typical. Nor has it one in a method in which the hop is shallow, with a filled level at its start or a counted saddle over the conduction edge or within 0.3 eV of it. Two sites of a cell that give the same values, as where they lead to one form, count once. The methods share their sites, so they can agree on a difference that is only the sites' scatter, and the margin is only about one standard error of a difference. Against the RPA at the same structures, 36 barriers of defects with H were on average 12% lower in r²SCAN, and 7 to 8% in HSE06 and DD-PBE0, while HISS's scattered by 12%. For 24 of bare vacancies, the root mean square difference was 5% in HSE06 and DD-PBE0, 10% in r²SCAN and 14% in HISS. Converged again in cells eight times as large, in r²SCAN at the lower cutoff, 61 barriers moved by 0.10 eV (root mean square; 12% of their mean), and most where the defect rearranges the film widely. Nine more had saddles whose filled level lay over r²SCAN's conduction edge or within 0.3 eV of it, and at least four of those ionised. Even with their electrons kept at the defect, the nine fell by 25% on average (17% in HSE06 at those structures), and two by over 75%. We found no measured barrier or rate that is known to be this defect's, so these values are unchecked. Models of films' anneals and transistors' drift that were built on like calculations have missed their tests against measurements."], "members": [{"member": "In:Ga:Zn = 2:1:1, cooled at 10 K/ps", "note": "Over 21 of 32 sites, with a standard error of about 0.16. In r²SCAN the defect would probably ionise first at 21 of them, and the hop is shallow at 18 of them, where a larger cell would probably lower its barrier.", "DD-PBE0": 1.97}, {"member": "In:Ga:Zn = 1:2:1, cooled at 10 K/ps", "note": "Over 26 of 32 sites, with a standard error of about 0.12. In r²SCAN the defect would probably ionise first at 24 of them, and the hop is shallow at 13 of them, where a larger cell would probably lower its barrier.", "DD-PBE0": 1.93}]}, {"quantity": "the mean over sites of log10 of the rate per second of the lowest hop found at charge 0 (the vacancy moves), at 400 °C", "methods_and_checks": ["Plane-wave PAW DFT, in periodic amorphous cells of about 72 metal atoms that a learned potential quenched and r²SCAN relaxed. r²SCAN found the structures, and the hybrids are single points there. DD-PBE0 has 1/ε∞ of exact exchange, and HISS is a double range-separated hybrid. \"HSE06, relaxed\" is no single point, but has each structure converged again in HSE06. At each charge DFT relaxed starting structures about the site, and for a full shell that stayed there a learned potential proposed more. The lowest form at the site was taken, which needn't be the lowest in the cell. Where hops were searched, it then settled, step by step, into any lower minimum that it reaches with its electrons kept, either over less than 0.2 eV or, if that minimum is no hop away, by a way no higher than its lowest hop. Values are for the settled form unless they say otherwise. A vacancy lies at that O site of the perfect film which is left over when all O are matched to those by the least movement, so it can move while trapped electrons stay on some of the same metals. An ionised one often settles at another site, and its main level then includes that move. Annealing, which wasn't done, would let an ionised one find lower sites and the glass close up further about it, and so raise its levels. A hop moves an O or H by over 1.5 Å to another site, or changes what an H is bonded to. It keeps any trapped electrons at every minimum and saddle on its way, and in r²SCAN has a barrier back of at least 0.15 eV. Its barrier is r²SCAN's highest saddle over the start, with no zero-point energy or correction for images. Where it has several, those within 0.1 eV of that one were tested too, and some lower ones, as where its prefactor is large. Its rate adds the waiting time over any of them that lengthens the wait by a quarter or more in some method. An untested one may still be the slowest. A rate is along that one way, and counts no time in any minimum but the start. A hop's end may fall further. A single hop may be undone, so these aren't the activation energies of diffusion. A hop is a site's lowest of its sort in r²SCAN, even where the defect would sooner ionise. A site has no value where none of that sort was converged, and may have none where its search suggests a lower one, so those that have one needn't be typical. Nor has it one in a method in which the hop is shallow, with a filled level at its start or a counted saddle over the conduction edge or within 0.3 eV of it. Rates are from harmonic transition-state theory with quantum modes and no thermal expansion, times Skodje and Truhlar's tunnelling factor for a parabolic barrier. A prefactor is one saddle's rate divided by exp(−barrier/kT), so it includes the zero-point energy, which the barrier leaves out. Every method's rate has r²SCAN's prefactor, in which any other mode within 15 cm⁻¹ of zero counts as 15. Two sites of a cell that give the same values, as where they lead to one form, count once. The methods share their sites, so they can agree on a difference that is only the sites' scatter, and the margin is only about one standard error of a difference. Against the RPA at the same structures, 36 barriers of defects with H were on average 12% lower in r²SCAN, and 7 to 8% in HSE06 and DD-PBE0, while HISS's scattered by 12%. For 24 of bare vacancies, the root mean square difference was 5% in HSE06 and DD-PBE0, 10% in r²SCAN and 14% in HISS. Converged again in cells eight times as large, in r²SCAN at the lower cutoff, 61 barriers moved by 0.10 eV (root mean square; 12% of their mean), and most where the defect rearranges the film widely. Nine more had saddles whose filled level lay over r²SCAN's conduction edge or within 0.3 eV of it, and at least four of those ionised. Even with their electrons kept at the defect, the nine fell by 25% on average (17% in HSE06 at those structures), and two by over 75%. We found no measured barrier or rate that is known to be this defect's, so these values are unchecked. Models of films' anneals and transistors' drift that were built on like calculations have missed their tests against measurements."], "members": [{"member": "In:Ga:Zn = 2:1:1, cooled at 10 K/ps", "note": "Over 21 of 32 sites, with a standard error of about 1.07. In r²SCAN the defect would probably ionise first at 21 of them, and the hop is shallow at 18 of them, where a larger cell would probably lower its barrier.", "DD-PBE0": -0.5}, {"member": "In:Ga:Zn = 1:2:1, cooled at 10 K/ps", "note": "Over 25 of 32 sites, with a standard error of about 0.84. In r²SCAN the defect would probably ionise first at 23 of them, and the hop is shallow at 12 of them, where a larger cell would probably lower its barrier.", "DD-PBE0": -0.3}]}]}